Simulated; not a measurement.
{"formula": "Y3MnInS7", "space_group": "P6_3", "property": "refractive index and optical absorption", "method": {"name": "r²SCAN by independent particles, moved to HSE06's gap, without excitons, local fields, phonons or spin–orbit coupling", "program": "dft", "known_error": "We have no test on magnets, and in our tests on 54 other crystals with direct gaps over 1.2 eV, it missed the refractive index measured below the gap by 3% on average."}, "notes": ["In a magnet one shift for all transitions is crude, and those within an ion's own shell, which colour many such crystals, are missing.", "Spin–orbit coupling, which is left out, may change the gap and this spectrum.", "The onsets share the error of HSE06's gap. In our tests on eight chalcogenides of divalent manganese, HSE06 missed the measured gap by 0.3 eV on average, and was about 1 eV too narrow in the one oxide.", "Coordinates of k are in the reciprocal axes of the conventional cell.", "The remaining notes are on the crystal's structure and ground state.", "r²SCAN can choose the wrong magnetic order, or give one to a crystal that really has none."], "caution": "The crystal's structure or ground state is in some doubt; see the notes after the results.", "values": {"refractive_index_at_long_wavelengths": 2.49, "electronic_permittivity": 6.21, "refractive_index_at_589_nm": 2.63, "refractive_index_at_589_nm_by_polarisation": {"across c": 2.6, "along c": 2.69}, "birefringence_at_long_wavelengths": 0.059, "birefringence_at_589_nm": 0.086, "abbe_number": 13, "onset_of_direct_absorption_at_1_per_μm_eV": 3.02, "onset_above_band_gap_eV": 0.11, "onset_of_direct_absorption_at_10_per_μm_eV": 3.9, "direct_absorption_at_589_nm_per_μm": 0, "efficiency_of_an_ideal_solar_cell_0.5_μm_thick_by_direct_absorption_percent": 4.1}, "structure": {"cell": {"a": 9.745, "c": 6.328}, "sites": [["Y", "6c", 0.1522, 0.3783, 0], ["Mn", "2a", 0, 0, 0.3263], ["In", "2b", "1/3", "2/3", 0.4346], ["S", "2b", "1/3", "2/3", 0.8136], ["S", "6c", 0.0796, 0.5683, 0.25], ["S", "6c", 0.1078, 0.2408, 0.5964]], "relaxed_in": "r²SCAN", "starting_structure": "a guess, made by putting other elements into a known structure and scaling its cell"}, "ground_state": {"method": "r²SCAN", "program": "dft", "energy_above_hull_meV_per_atom": 49, "magnetic_order": "antiferromagnetic"}, "notes_on_the_results": {"notes": ["Every transition is moved up by 1.01 eV, which makes the least direct gap 3.02 eV, as in HSE06. The band gap in HSE06 is 2.92 eV, and without phonons nothing is absorbed between the two.", "The transition across r²SCAN's least direct gap, at a point near k = (0.27, 0.13, 0.43), is weak: its Kane energy 2|p|²/m is 0.06 eV, as a mean over polarisations (0.03 across c and 0.11 along c). The first transition at that point whose mean Kane energy is 1 eV or more lies 2.32 eV higher.", "Up to 10 eV, the mean ε₂, smoothed by 0.1 eV, has a peak of 10 at 6.8 eV.", "Sunlight (AM1.5G) offers 2.4 mA/cm² above the band gap of 2.92 eV, of which a film 500 nm thick on a mirror, with no reflection at its front, absorbs 1.7 by direct transitions. With only the radiative loss of a perfect absorber with that gap, a film's efficiency would be 4.1%.", "The remaining notes are on the crystal's structure and ground state.", "Without a U, the gap in r²SCAN of a compound with moments on an open d shell can be several times too narrow."]}, "run_times": {"this_property": ["HSE06 single point with band energies (24 atoms, 36 k-points, bands at 5 k-points, spin-polarised): 1.9 min on 32 vCPUs (AMD EPYC).", "r²SCAN single point with independent-particle optics (24 atoms, 96 k-points, 241 bands, k·p interpolation between the k-points, spin-polarised): 1.9 min on 16 vCPUs (AMD EPYC).", "r²SCAN single point with independent-particle optics (24 atoms, 96 k-points, 1 k-point for the optics, 80 empty bands, spin-polarised): 2.4 min on 16 vCPUs (Intel Xeon).", "Together these used 2.1 vCPU-hours."]}}